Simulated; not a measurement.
{"formula": "Fe2CoPt9", "space_group": "P4/mmm", "property": "electric field gradients and quadrupole couplings", "method": {"name": "r²SCAN", "program": "dft", "known_error": "These runs use the DFT code's usual PAW data, as the ground state did."}, "notes": ["The gradients are for atoms at rest. Vzz is the tensor's principal value of largest size. A coupling is the size of eQVzz/h, for the isotope's tabulated quadrupole moment Q (Stone, IAEA, INDC(NDS)-0833, 2021). A site's number counts its element's sites in the structure's order.", "Spin–orbit coupling is left out, which can move the gradients at and beside Pt. In our tests it moved some heavy elements' by next to nothing, and Bi's in Bi₂Se₃ by over half.", "The remaining notes are on the crystal's structure and ground state.", "r²SCAN can give a metal moments that are too large, or that the real one lacks, and can choose the wrong order."], "caution": "Some of these results are doubtful; see the notes after them.", "structure": {"cell": {"a": 3.874, "c": 11.661}, "sites": [["Fe", "2g", 0, 0, 0.3305], ["Co", "1a", 0, 0, 0], ["Pt", "1c", 0.5, 0.5, 0], ["Pt", "2e", 0, 0.5, 0.5], ["Pt", "2h", 0.5, 0.5, 0.3337], ["Pt", "4i", 0, 0.5, 0.1668]], "relaxed_in": "r²SCAN", "starting_structure": "a calculated one from the Alexandria database"}, "values": {"sites": {"Fe": {"Vzz_1e21_V_per_m2": 1.26, "asymmetry": 0.42}, "Co": {"Vzz_1e21_V_per_m2": -2.4, "asymmetry": 0.33, "isotope": "59Co", "quadrupole_coupling_size_MHz": 24.4, "highest_NQR_line_MHz": 5.18}, "Pt1": {"Vzz_1e21_V_per_m2": -3.79, "asymmetry": 0.16, "Vzz_axis": "along c"}, "Pt2": {"Vzz_1e21_V_per_m2": -6.43, "asymmetry": 0.25, "Vzz_axis": "at right angles to c"}, "Pt3": {"Vzz_1e21_V_per_m2": -6.59, "asymmetry": 0.41, "Vzz_axis": "along c"}, "Pt4": {"Vzz_1e21_V_per_m2": -5.12, "asymmetry": 0.33, "Vzz_axis": "at right angles to c"}}}, "ground_state": {"method": "r²SCAN", "program": "dft", "energy_above_hull_meV_per_atom": 0, "magnetic_order": "antiferromagnetic"}, "notes_on_the_results": {"notes": ["By Löwdin's projections in the DFT code, Pt2's d orbitals hold 8.99 electrons, and dxy + dx²−y² − (dxz + dyz)/2 − dz² is +0.07, with z along the axis of Vzz; Pt3's d orbitals hold 8.99 electrons, and dxy + dx²−y² − (dxz + dyz)/2 − dz² is +0.07, with z along the axis of Vzz; Pt4's d orbitals hold 8.99 electrons, and dxy + dx²−y² − (dxz + dyz)/2 − dz² is +0.07, with z along the axis of Vzz. These counts move charge from anions to cations, so they compare only between sites with like neighbours, and to about 0.03 electron. A positive imbalance makes Vzz more positive, but uneven p orbitals, which aren't counted, often outweigh it.", "The gradient at Pt1, Pt2, Pt3 and Pt4 is what is left of large parts that cancel.", "At Fe and Co, a coarser mesh of k-points may change the gradient by up to a quarter, or by 0.04 × 10²¹ V/m² where it is small.", "We haven't compared a gradient at Pt1, Pt2, Pt3 and Pt4 with measurement, so the known error doesn't cover it.", "The gradients are those of the magnetic state, whose order, uneven filling of the orbitals or slight distortion can give a site a gradient or an asymmetry that the structure's symmetry forbids. Where it makes a site's atoms differ, the largest is given. Vzz runs from −6.43 to −6.05 at Pt2 and from −5.12 to −4.45 at Pt4. An NQR line leaves out the hyperfine field of that order, which would split it.", "The remaining notes are on the crystal's structure and ground state.", "In its magnetic order, a distortion strains the crystal by up to 0.4% and shifts atoms by up to 0.01 Å, which is averaged out in the structure that is given."]}, "run_times": {"this_property": ["r²SCAN single point with electric field gradients (24 atoms, 528 k-points, spin-polarised): 6.9 min on 16 vCPUs (Intel Xeon).", "r²SCAN single point with electric field gradients on a coarser k-mesh as a check (24 atoms, 270 k-points, spin-polarised): 3.9 min on 16 vCPUs (Intel Xeon).", "r²SCAN single point (24 atoms, 300 k-points, spin-polarised): 3.3 min on 16 vCPUs (Intel Xeon).", "Together these used 3.8 vCPU-hours."]}}